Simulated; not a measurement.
{"material": "amorphous Si₀.₆Mg₀.₄O₀.₉₇N₀.₄₂ on GaN", "family": "amorphous insulators on GaN and silicon carbide", "design": {"channel": "GaN", "host": "Si", "guest": "Mg", "share": 0.4, "nitrogen": 0.3}, "what": "one cell of amorphous Si₀.₆Mg₀.₄O₀.₉₇N₀.₄₂", "formula": "Mg21N22O52Si32", "method": "Quenched from the melt with the learned potential PET-MAD, which also gave the vibrations, and relaxed with its cell in r²SCAN (our DFT code). The gap with vibrations is from one snapshot, so its difference from the gap at rest is noisy. A gap is at Γ. It passes over one filled level for every 20 anions, and up to as many empty ones that are spread over fewer than ten atoms. The optical permittivity is from r²SCAN in VASP.", "check_against_measurements": {"summary": "Barriers for holes were compared with 18 photoemission values from three groups, mostly of simple oxides on GaN. A change of insulator within one group's values was 0.63 eV off, against 1.03 eV for predicting no change, but among the metal oxides alone it was hardly better than predicting no change. Barriers for electrons failed the same check (1.6 eV off, no better than no change), and oxynitrides, the interface's own dipole and the other properties are unchecked.", "properties": {"barrier for holes": {"bar": "missed, with an error in a change of 0.63 eV, where 0.5 was allowed and predicting no change gives 1.03", "least_change_taken_as_resolved": "0.65 eV"}}, "failed": {"barrier for electrons": "an error in a change of 1.63 eV, against a bar of 0.50 and 1.60 for predicting no change"}}, "known_limit": "Against 12 measured cases on GaN and SiC, ten of this method's conduction edges were within about 0.8 eV, as often high as low. MgO's was about 3 eV too low, and that of an oxide of Al and Ti 1.5 eV too high. So a change in the barrier for electrons between insulators was no better than predicting none.", "caveats": ["By our own rule, a cell is partly crystallised if its cations' strongest Bragg peak is over half a perfect crystal's. Glassy ones have 0.15 to 0.4 of it, and some lie between.", "The hybrid's gaps of these glasses can miss those of real films by about 2 eV either way. Silica's is 9.9 eV against a measured 8.9 (Afanas'ev and Stesmans, 2000), and MgO's barriers on GaN are 2.3 eV for holes and 0.1 for electrons, against a measured 1.2 and 2.8 (Supardan and colleagues, 2019)."], "quench_ps": 13.8, "partly_crystallised": false, "density_g_cm3": 2.495, "optical_permittivity_zz": 2.691, "gap_ev": {"r2scan": 3.871, "hse06": 4.806, "dielectric_dependent_pbe0": 6.613, "dielectric_dependent_pbe0_with_vibrations": 6.477}, "cations": {"Mg": {"anions_around": 4.333, "median_bond_angstrom": 2.052}, "Si": {"anions_around": 3.969, "median_bond_angstrom": 1.665}}, "largest_force_left_ev_angstrom": 0.033, "structure_from_learned_potential": {"lattice_angstrom": [[11.931, 0.0, 0.0], [0.0, 11.931, 0.0], [0.0, 0.0, 11.931]], "sites_fractional": [["O", 0.5176, 0.2934, 0.4495], ["O", 0.6376, 0.862, 0.0541], ["Mg", 0.7101, 0.1756, 0.1234], ["O", 0.9929, 0.638, 0.0238], ["O", 0.965, 0.3806, 0.7403], ["Si", 0.2577, 0.7653, 0.8433], ["O", 0.1126, 0.4668, 0.9506], ["O", 0.5166, 0.4545, 0.8442], ["N", 0.684, 0.4466, 0.4309], ["Mg", 0.6389, 0.62, 0.3876], ["N", 0.7161, 0.8767, 0.6989], ["Si", 0.8765, 0.2464, 0.4864], ["O", 0.3159, 0.2937, 0.5366], ["Mg", 0.0364, 0.7227, 0.7271], ["O", 0.6077, 0.7425, 0.4883], ["Mg", 0.2854, 0.2476, 0.6909], ["O", 0.1366, 0.4518, 0.6044], ["Si", 0.6486, 0.9655, 0.615], ["Mg", 0.9353, 0.9769, 0.0742], ["O", 0.4244, 0.1028, 0.4891], ["Mg", 0.8555, 0.5471, 0.0783], ["Mg", 0.4981, 0.6459, 0.8951], ["Mg", 0.8844, 0.7285, 0.9165], ["Mg", 0.0231, 0.0812, 0.6651], ["O", 0.3932, 0.5201, 0.171], ["O", 0.9197, 0.943, 0.6144], ["Si", 0.3966, 0.3844, 0.8366], ["Si", 0.6045, 0.3738, 0.1165], ["N", 0.2462, 0.3326, 0.1351], ["Si", 0.2237, 0.2545, 0.2616], ["Mg", 0.0577, 0.853, 0.4919], ["O", 0.4781, 0.3233, 0.1332], ["O", 0.1397, 0.98, 0.5815], ["O", 0.5518, 0.6608, 0.2627], ["O", 0.1486, 0.6767, 0.858], ["N", 0.1834, 0.8289, 0.3755], ["O", 0.769, 0.6793, 0.0298], ["O", 0.4056, 0.2488, 0.817], ["Si", 0.2708, 0.739, 0.4234], ["Mg", 0.619, 0.7442, 0.6544], ["N", 0.6644, 0.3089, 0.011], ["Si", 0.8973, 0.6181, 0.5294], ["Si", 0.4534, 0.0376, 0.6058], ["N", 0.0018, 0.6985, 0.5683], ["Si", 0.9197, 0.8454, 0.2716], ["Si", 0.7403, 0.4158, 0.5664], ["N", 0.335, 0.4125, 0.9648], ["O", 0.847, 0.1138, 0.035], ["O", 0.0159, 0.9118, 0.1991], ["N", 0.834, 0.5211, 0.6142], ["N", 0.4652, 0.9748, 0.9627], ["O", 0.2498, 0.6161, 0.4717], ["O", 0.9734, 0.536, 0.4187], ["Mg", 0.4139, 0.0937, 0.8545], ["Si", 0.1656, 0.9886, 0.9186], ["O", 0.4808, 0.6793, 0.0462], ["O", 0.7301, 0.0095, 0.5126], ["O", 0.5816, 0.0837, 0.6648], ["O", 0.3232, 0.9573, 0.1562], ["Si", 0.5132, 0.8345, 0.453], ["N", 0.7478, 0.4499, 0.8144], ["Si", 0.0565, 0.5888, 0.9176], ["N", 0.3437, 0.0397, 0.6957], ["Si", 0.222, 0.9629, 0.6855], ["Si", 0.7636, 0.3919, 0.3139], ["Si", 0.8653, 0.987, 0.4936], ["O", 0.2166, 0.8273, 0.722], ["Si", 0.8482, 0.9176, 0.7348], ["Si", 0.3429, 0.9502, 0.0215], ["N", 0.9554, 0.5891, 0.8149], ["Mg", 0.3112, 0.4673, 0.5664], ["O", 0.0683, 0.0278, 0.9995], ["O", 0.4519, 0.5052, 0.4851], ["N", 0.8588, 0.2963, 0.3564], ["O", 0.9566, 0.7077, 0.2725], ["N", 0.6108, 0.4281, 0.6295], ["N", 0.7941, 0.8469, 0.2068], ["O", 0.6032, 0.5078, 0.1128], ["Si", 0.3716, 0.4027, 0.1076], ["O", 0.2712, 0.0707, 0.9664], ["Mg", 0.0085, 0.3771, 0.3656], ["Si", 0.7632, 0.8081, 0.0738], ["Mg", 0.159, 0.1506, 0.0654], ["Si", 0.6186, 0.4905, 0.7574], ["O", 0.1707, 0.1337, 0.2239], ["N", 0.594, 0.0551, 0.1543], ["O", 0.9942, 0.3145, 0.5234], ["Mg", 0.9987, 0.3353, 0.8983], ["Si", 0.5896, 0.9906, 0.0268], ["O", 0.3244, 0.4196, 0.7289], ["Mg", 0.7339, 0.1802, 0.7043], ["O", 0.677, 0.3264, 0.2269], ["O", 0.8093, 0.6522, 0.427], ["Mg", 0.1052, 0.5788, 0.5099], ["O", 0.1546, 0.3335, 0.3408], ["O", 0.928, 0.824, 0.79], ["O", 0.3954, 0.7702, 0.455], ["Mg", 0.1708, 0.9435, 0.2483], ["Si", 0.8753, 0.493, 0.752], ["O", 0.1316, 0.2639, 0.9536], ["Mg", 0.4498, 0.0347, 0.2463], ["O", 0.6057, 0.6263, 0.7618], ["N", 0.7819, 0.2823, 0.583], ["Si", 0.2025, 0.3706, 0.999], ["O", 0.9194, 0.1162, 0.5029], ["O", 0.6682, 0.0559, 0.9293], ["Si", 0.396, 0.232, 0.4498], ["O", 0.524, 0.9123, 0.3429], ["Si", 0.7971, 0.1005, 0.9084], ["O", 0.8493, 0.872, 0.9892], ["Si", 0.0598, 0.3473, 0.6388], ["O", 0.8769, 0.4005, 0.9843], ["Si", 0.5497, 0.4183, 0.4949], ["N", 0.8522, 0.0524, 0.7852], ["N", 0.8299, 0.5037, 0.2453], ["Si", 0.7616, 0.3539, 0.9251], ["Mg", 0.6439, 0.9084, 0.235], ["O", 0.3477, 0.2161, 0.3207], ["O", 0.3723, 0.7071, 0.8242], ["O", 0.1382, 0.0155, 0.7883], ["Si", 0.5066, 0.6036, 0.1512], ["O", 0.7934, 0.2349, 0.8558], ["N", 0.5198, 0.9139, 0.574], ["N", 0.9172, 0.9026, 0.4007], ["N", 0.2442, 0.8699, 0.9433], ["O", 0.115, 0.2335, 0.6879], ["Si", 0.8907, 0.6024, 0.3222]]}, "structure_after_r2scan": {"lattice_angstrom": [[12.061, -0.326, -0.174], [-0.326, 11.723, 0.112], [-0.174, 0.112, 12.013]], "sites_fractional": [["O", 0.5087, 0.2945, 0.4557], ["O", 0.6444, 0.8511, 0.0393], ["Mg", 0.721, 0.1684, 0.1247], ["O", 0.9971, 0.6397, 0.0271], ["O", 0.9623, 0.3811, 0.7459], ["Si", 0.2582, 0.7655, 0.8422], ["O", 0.1099, 0.468, 0.9577], ["O", 0.52, 0.4487, 0.8473], ["N", 0.6788, 0.4481, 0.4328], ["Mg", 0.6449, 0.625, 0.3811], ["N", 0.708, 0.8792, 0.6993], ["Si", 0.8683, 0.249, 0.4932], ["O", 0.3092, 0.2931, 0.5404], ["Mg", 0.0344, 0.7326, 0.732], ["O", 0.6068, 0.7414, 0.4837], ["Mg", 0.277, 0.2528, 0.6933], ["O", 0.1368, 0.4575, 0.6151], ["Si", 0.6426, 0.9652, 0.6103], ["Mg", 0.9463, 0.9819, 0.0738], ["O", 0.4112, 0.1006, 0.4867], ["Mg", 0.8599, 0.5468, 0.0839], ["Mg", 0.4976, 0.6499, 0.8828], ["Mg", 0.8879, 0.7275, 0.9186], ["Mg", 0.021, 0.0815, 0.6666], ["O", 0.4075, 0.5155, 0.1732], ["O", 0.9107, 0.9438, 0.6161], ["Si", 0.3946, 0.3845, 0.8386], ["Si", 0.6047, 0.3661, 0.1161], ["N", 0.246, 0.3337, 0.1333], ["Si", 0.2145, 0.2588, 0.2606], ["Mg", 0.056, 0.8596, 0.4899], ["O", 0.4756, 0.3156, 0.1217], ["O", 0.133, 0.9859, 0.5848], ["O", 0.5733, 0.6772, 0.2441], ["O", 0.1497, 0.6751, 0.8621], ["N", 0.1859, 0.8403, 0.3852], ["O", 0.7738, 0.6738, 0.0266], ["O", 0.3964, 0.2474, 0.8188], ["Si", 0.2697, 0.7441, 0.4221], ["Mg", 0.62, 0.7387, 0.6474], ["N", 0.6696, 0.3035, 0.017], ["Si", 0.8983, 0.6211, 0.5324], ["Si", 0.4491, 0.0327, 0.6002], ["N", 0.0029, 0.7061, 0.5733], ["Si", 0.9161, 0.8509, 0.2742], ["Si", 0.7355, 0.4154, 0.5689], ["N", 0.3335, 0.4151, 0.9627], ["O", 0.8583, 0.1158, 0.0341], ["O", 0.0149, 0.9208, 0.2063], ["N", 0.8323, 0.5232, 0.6179], ["N", 0.4699, 0.9705, 0.9589], ["O", 0.2469, 0.6211, 0.4795], ["O", 0.9709, 0.5409, 0.4264], ["Mg", 0.4193, 0.09, 0.8481], ["Si", 0.1734, 0.9872, 0.9184], ["O", 0.4874, 0.6708, 0.0343], ["O", 0.7255, 0.0066, 0.5093], ["O", 0.5795, 0.0825, 0.6584], ["O", 0.3327, 0.9583, 0.1538], ["Si", 0.5147, 0.8319, 0.4451], ["N", 0.747, 0.4478, 0.8163], ["Si", 0.055, 0.5892, 0.9229], ["N", 0.347, 0.0314, 0.6938], ["Si", 0.2187, 0.9638, 0.6856], ["Si", 0.7554, 0.3916, 0.3192], ["Si", 0.8593, 0.9874, 0.4938], ["O", 0.2064, 0.8257, 0.7228], ["Si", 0.8424, 0.9188, 0.7351], ["Si", 0.3498, 0.951, 0.0202], ["N", 0.9547, 0.5915, 0.8196], ["Mg", 0.3106, 0.4725, 0.5668], ["O", 0.0811, 0.0217, 0.9995], ["O", 0.4513, 0.5089, 0.4855], ["N", 0.8476, 0.2974, 0.3633], ["O", 0.96, 0.715, 0.2803], ["N", 0.6095, 0.4282, 0.6309], ["N", 0.7939, 0.8384, 0.2034], ["O", 0.6092, 0.5034, 0.1148], ["Si", 0.3745, 0.4002, 0.1046], ["O", 0.2824, 0.0728, 0.9655], ["Mg", 0.9998, 0.3811, 0.368], ["Si", 0.7689, 0.8045, 0.0689], ["Mg", 0.1768, 0.1507, 0.0628], ["Si", 0.6194, 0.4872, 0.7598], ["O", 0.1706, 0.1305, 0.2214], ["N", 0.6079, 0.0386, 0.1474], ["O", 0.9867, 0.3236, 0.5297], ["Mg", 0.9875, 0.3207, 0.9051], ["Si", 0.5971, 0.9816, 0.0196], ["O", 0.3275, 0.4242, 0.7288], ["Mg", 0.7345, 0.1783, 0.7103], ["O", 0.6682, 0.3217, 0.2323], ["O", 0.8111, 0.6549, 0.4285], ["Mg", 0.1036, 0.5878, 0.5251], ["O", 0.1349, 0.3318, 0.3277], ["O", 0.9201, 0.8238, 0.7892], ["O", 0.4004, 0.7604, 0.4188], ["Mg", 0.1722, 0.9535, 0.2529], ["Si", 0.8746, 0.4924, 0.7549], ["O", 0.1285, 0.2622, 0.9526], ["Mg", 0.4706, 0.0235, 0.2362], ["O", 0.6059, 0.6247, 0.7603], ["N", 0.7757, 0.2816, 0.5863], ["Si", 0.2001, 0.374, 0.9977], ["O", 0.9145, 0.1205, 0.5082], ["O", 0.6755, 0.0517, 0.924], ["Si", 0.3846, 0.2341, 0.4536], ["O", 0.538, 0.9126, 0.3385], ["Si", 0.8044, 0.098, 0.9091], ["O", 0.8569, 0.8739, 0.989], ["Si", 0.054, 0.3518, 0.6466], ["O", 0.8795, 0.4028, 0.989], ["Si", 0.5454, 0.4218, 0.4981], ["N", 0.8561, 0.0547, 0.7873], ["N", 0.8265, 0.5057, 0.2505], ["Si", 0.763, 0.3534, 0.9298], ["Mg", 0.6335, 0.8658, 0.2217], ["O", 0.3342, 0.2356, 0.3266], ["O", 0.37, 0.7121, 0.8177], ["O", 0.1447, 0.0177, 0.789], ["Si", 0.5194, 0.6018, 0.1424], ["O", 0.7995, 0.237, 0.8614], ["N", 0.5124, 0.9097, 0.5655], ["N", 0.9124, 0.908, 0.4019], ["N", 0.2489, 0.8687, 0.9416], ["O", 0.1082, 0.236, 0.6921], ["Si", 0.8906, 0.6064, 0.3274]]}, "run_times": ["r²SCAN and HSE06 on the channel's crystal in our DFT code (4 atoms): 11 s on 16 vCPUs (Intel Xeon).", "melt, quench and vibrations of the glass with PET-MAD, 6 runs (127 atoms): 1,802 to 2,136 s each on 4 vCPUs (AMD EPYC, Intel Xeon).", "r²SCAN relaxation of the glass in our DFT code, 6 runs (127 atoms): 93 to 500 s each on 16 vCPUs (AMD EPYC, Intel Xeon).", "levels of the glass in our DFT code, once with HSE06 and twice with dielectric-dependent PBE0, 6 runs (127 atoms): 211 to 695 s each on 16 vCPUs (AMD EPYC, Intel Xeon).", "melt and quench of the insulator on the channel with PET-MAD, 10 runs (312 atoms): 674 to 1,185 s each on 16 vCPUs (AMD EPYC, Intel Xeon).", "r²SCAN relaxation of the stack in our DFT code, 10 runs (402 atoms): 386 to 932 s each on 16 vCPUs (AMD EPYC, Intel Xeon)."]}